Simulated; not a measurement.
{"formula": "SrTb2Fe2O7", "space_group": "P4_2/mnm", "property": "magnetic ground state among collinear orders", "method": {"name": "r²SCAN+U (U = 2.5 eV on Fe)", "program": "our DFT code", "known_error": "On oxides and halides with a U in our tests, it told rightly whether a magnet has a net moment or is an antiferromagnet in 158 of 184, missed measured ordered moments by 0.3 μB on average, and gave an order to 10 of 11 that really have none. Its competing phases and elements may have used any of our builds. Put on one zero, their energies agreed within 0.13 meV per atom in nine of ten, but about one magnetic run in fifty ended in another state."}, "notes": ["The moments are spins alone, and a site's is that within a sphere whose radius is about 0.4 of its atom's shortest bond.", "A label such as O5 counts that element's sites, in the structure's order.", "Tb is calculated as trivalent, with its 4f electrons held in the core, so their moment and levels are left out. Its PAW file is pslibrary's, regenerated with an added f projector that was set by agreement with VASP.", "Tb's filled 4f level can really lie above the anions' bands, and narrow the gap greatly.", "In our tests on oxides, the gap in r²SCAN with a U missed measured ones by 0.5 eV on average, and was about as often too wide as too narrow."], "caution": "Some of these results are doubtful; see the notes after them.", "structure": {"cell": {"a": 5.514, "c": 19.5}, "sites": [["Sr", "4f", 0.2396, 0.2396, 0], ["Tb", "8j", 0.2235, 0.2235, 0.183], ["Fe", "8j", 0.2411, 0.2411, 0.4006], ["O", "4e", 0, 0, 0.091], ["O", "4e", 0, 0, 0.3713], ["O", "4g", 0.2918, 0.7082, 0], ["O", "8h", 0, 0.5, 0.1105], ["O", "8j", 0.3118, 0.3118, 0.2899]], "relaxed_in": "r²SCAN+U (U = 2.5 eV on Fe)", "starting_structure": "a calculated one from the Materials Project"}, "values": {"magnetic_order_without_4f_moments": "antiferromagnetic", "kind_of_order_is_decided_in_this_method": true, "net_moment_without_4f_moments_μB_per_formula_unit": 0.0, "site_moments_without_4f_moments_μB": {"Fe": [3.87, -3.87], "O5": [0.05, -0.05]}, "list_of_orders": [{"order": "the ground state's order (spins opposed in all of the Fe–Fe pairs at 3.78 Å, all at 3.90 Å and all at 3.92 Å)", "energy_meV_per_magnetic_atom": -258}, {"order": "spins opposed in all of the Fe–Fe pairs at 3.78 Å, half at 3.90 Å and all at 3.92 Å", "energy_meV_per_magnetic_atom": -230}, {"order": "spins opposed in all of the Fe–Fe pairs at 3.78 Å, none at 3.90 Å and all at 3.92 Å", "energy_meV_per_magnetic_atom": -202}, {"order": "spins opposed in 3/4 of the Fe–Fe pairs at 3.78 Å, 3/4 at 3.90 Å and 3/4 at 3.92 Å", "energy_meV_per_magnetic_atom": -195}, {"order": "parallel spins", "energy_meV_per_magnetic_atom": 0}]}, "ground_state": {"method": "r²SCAN+U", "program": "our DFT code", "energy_above_hull_meV_per_atom": 0}, "notes_on_the_results": {"notes": ["By their coarse meshes of k-points, the list's energies can be several meV off.", "Spins are opposed in all of the Fe–Fe pairs at 3.76 Å and in all at 3.88 Å. The spins form alternating (102) layers, 2.4 Å apart. The pairs that O bridges at over 140° are Fe–O–Fe at 3.76 to 4.04 Å (146 to 171°), all opposed.", "This is the lowest state found from 26 collinear starts. The list's distances and energies, per Fe, are from rougher runs with fewer k-points, on the structure relaxed from parallel spins. With the two compared states relaxed and with the full k-points, this state lies 265 meV per Fe below parallel spins. The list leaves out further states, from −174 up."]}}